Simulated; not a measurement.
{"formula": "FeCO3", "space_group": "R-3c", "property": "the elastic constants, and the bulk, shear and Young's moduli", "method": {"name": "small strains, starting from the crystal as relaxed in vdW-DF2", "program": "VASP 6.6.1", "run_in": "vdW-DF2", "as_run": ["VASP strained the relaxed crystal, in vdW-DF2."], "in_general": "The cell is strained slightly along each independent direction, its atoms are relaxed, and the elastic constants are read from the stresses, in the ground state's own method and magnetic order. The moduli are Hill's means for a dense polycrystal at 0 K. They say how a perfect crystal gives at first, and nothing of when it yields or breaks. Our DFT code, VASP or ABINIT gives the forces and stresses, and our own scripts fit the constants to them. Outside our DFT code they also relax the atoms, and they correct VASP's stress for its cutoff."}, "notes": ["VASP strained the relaxed crystal, in vdW-DF2."], "structure": {"cell": {"a": 4.788, "c": 15.684}, "sites": [["Fe", "6b", 0, 0, 0], ["C", "6a", 0, 0, 0.25], ["O", "18e", 0.2724, 0, 0.25]], "relaxed_in": "vdW-DF2", "starting_structure": "a measured one from the Crystallography Open Database"}, "values": {"bulk_modulus_in_GPa": null, "shear_modulus_in_GPa": null, "Young's_modulus_in_GPa": null}, "notes_on_the_results": {"notes": ["Stiffness: no result. A strained cell's calculation didn't finish."]}, "run_times": {"this_calculation": ["The learned potential PET-OMat, finite-difference Hessian to precondition DFT's relaxation, 6 runs (20 atoms): 9 to 13 s each on 4 vCPUs (Intel Xeon), summing to 64 s.", "VASP, vdW-DF2 relaxation in a fixed cell for the elastic constants, 3 runs (20 atoms, 756 k-points, spin-polarised, 3 steps): 4.2 to 5.2 h each on 32 vCPUs, summing to 14 h.", "VASP, vdW-DF2 relaxation in a fixed cell for the elastic constants, unfinished (20 atoms, 756 k-points, spin-polarised): 5.0 h on 32 vCPUs (Intel Xeon).", "Together these used 604 vCPU-hours."]}}